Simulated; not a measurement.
{"formula": "Ti7TaN8", "space_group": "Fm-3m", "property": "lattice thermal conductivity", "of": {"temperature_K": 300}, "method": {"name": "the phonons' Boltzmann equation with three-phonon, four-phonon and isotope scattering but none by electrons, and wave-like tunnelling between branches, on forces from r²SCAN", "program": "The DFT code, phono3py 4.13 and FourPhonon 1.3, with our own scripts for the force constants", "known_error": "In our test on six metals, against the lattice's part in published calculations that have the electrons' scattering, three came within 15% and three were about 2 to 4 times too high, and four carbides and nitrides that we checked for their high values were 4 to 9 times too high."}, "notes": ["The conductivity is the ordered model's. Scattering by disorder is left out, so the disordered alloy's may be several times lower, above all where it mixes unlike masses.", "The conductivity is a mean over directions, for the perfect lattice as it is at 0 K, whether or not that survives to this temperature.", "The force constants were fitted to the forces in 40 randomly displaced supercells, without the long-range forces of Born charges, which need a gap.", "In r²SCAN the crystal has no gap, or one of under 0.1 eV. Heat that electrons carry, which is most of a good metal's, is left out, and so is their scattering of phonons. In our test, InAs, InSb and black phosphorus, whose calculated gaps are under 0.1 eV, came within 13% of their measured conductivities. Cu, TiC and θ-TaN came within 15% of the lattice's part in published calculations that have that scattering, but W was 4 times as high. Al was about 2 to 3.5 times as high as published even without it. TiN, HfN, TaC and NbC, which were checked for their high values, were 4 to 9 times as high as published lattice parts.", "The strongest bonds set the cubic forces' share, which says little of a loosely held atom.", "The carriers' medians are weighted by the heat that each mode carries, and that of the free path needn't be the product of the other two. These medians follow whichever modes still carry the heat, so more scattering can raise them.", "Branches are counted from the lowest at each wavevector.", "The phonons' mesh has 343 wavevectors, and a listed mode's share of the heat is that of all its equivalent wavevectors together. The modes nearest Γ also stand for the longer waves that the mesh misses, so their shares, and those of the lowest frequencies, depend on the mesh. The four-phonon rates are sampled at random, so the lifetime and share of a mode that is scattered mostly that way can be far off.", "Tunnelling between branches is in the conductivity, and is left out of the shares of the heat and of the medians. Tunnelling isn't calculated again for any figure in grains, with one isotope or without four-phonon scattering.", "The grains' walls are taken to scatter every phonon.", "This cell is nearly made up of copies of a smaller one, whose branches it folds together, so tunnelling's share isn't settled. In our test, on structures that a learned potential relaxed and with its forces, practically pure MgO, Si and AlN in cells of 16 to 64 atoms got 11 to 25% less conductivity than in their own cells, and up to 22% of it counted as tunnelling, against under 1%.", "The heat capacity and the diffusivity too are the vibrations' alone.", "The supercells' electrons are smeared by 0.2 eV, which weakens any anomaly that comes from the Fermi surface.", "Wavevectors q are in the reciprocal axes of the conventional cell.", "The values leave out spin–orbit coupling."], "caution": "Some of these results are doubtful; see the notes after them.", "values": {"conductivity_W_per_m_K": 19, "isotopically_pure_conductivity_W_per_m_K": 21, "conductivity_in_100_nm_grains_W_per_m_K": 11, "lattice_thermal_diffusivity_mm2_per_s": 5.8, "isochoric_heat_capacity_MJ_per_m3_K": 3.22, "heat_carriers": {"median_free_path_nm": 51, "median_speed_km_per_s": 4.0, "median_lifetime_ps": 16, "percent_of_heat_capacity_that_carries_half_the_heat": 1.3}, "frequency_below_which_heat_is_carried_cm-1": {"50%": 117, "90%": 218}, "percent_of_heat_by_frequency_cm-1": {"0 to 75": 24, "75 to 100": 20, "100 to 125": 8, "125 to 150": 2, "150 to 175": 8, "175 to 200": 18, "200 to 225": 13, "225 to 250": 5, "over 250": 2}, "percent_of_heat_by_branch": {"1": 21, "2": 15, "3": 18, "4": 3, "5": 3, "6": 7, "7 to 48": 33}, "modes_that_carry_the_most_heat": [{"branch": 3, "at": "q = (1/7, 1/7, 1/7)", "equivalent_wavevectors": 8, "frequency_cm-1": 80, "speed_km_per_s": 7.5, "lifetime_ps": 35, "percent_of_heat": 12.4}, {"branch": 1, "at": "q = (2/7, 0, 0)", "equivalent_wavevectors": 6, "frequency_cm-1": 55, "speed_km_per_s": 4.6, "lifetime_ps": 87, "percent_of_heat": 8.1}, {"branch": 2, "at": "q = (2/7, 0, 0)", "equivalent_wavevectors": 6, "frequency_cm-1": 55, "speed_km_per_s": 4.6, "lifetime_ps": 87, "percent_of_heat": 8.1}, {"branch": 7, "at": "q = (3/7, 1/7, 1/7)", "equivalent_wavevectors": 24, "frequency_cm-1": 179, "speed_km_per_s": 5.5, "lifetime_ps": 16, "percent_of_heat": 5.0}, {"branch": 1, "at": "q = (2/7, 2/7, 0)", "equivalent_wavevectors": 12, "frequency_cm-1": 75, "speed_km_per_s": 4.0, "lifetime_ps": 38, "percent_of_heat": 4.5}, {"branch": 1, "at": "q = (3/7, 1/7, 1/7)", "equivalent_wavevectors": 24, "frequency_cm-1": 89, "speed_km_per_s": 3.8, "lifetime_ps": 14, "percent_of_heat": 2.7}, {"branch": 13, "at": "q = (3/7, 3/7, 1/7)", "equivalent_wavevectors": 24, "frequency_cm-1": 218, "speed_km_per_s": 4.4, "lifetime_ps": 12, "percent_of_heat": 2.5}, {"branch": 6, "at": "q = (2/7, 2/7, 2/7)", "equivalent_wavevectors": 8, "frequency_cm-1": 187, "speed_km_per_s": 6.4, "lifetime_ps": 15, "percent_of_heat": 2.4}], "heat_capacity_weighted_anharmonic_linewidth_percent_of_frequency": 1.2, "cubic_forces_at_classical_thermal_displacements_percent_of_harmonic": 14, "four_phonon_percent_of_heat_carrying_phonons_scattering": 21, "tunnelling_percent_of_conductivity": null}, "structure": {"cell": {"a": 8.513}, "sites": [["Ti", "4a", 0, 0, 0], ["Ti", "24d", 0, 0.25, 0.25], ["Ta", "4b", 0.5, 0.5, 0.5], ["N", "8c", 0.25, 0.25, 0.25], ["N", "24e", 0.2483, 0, 0]], "relaxed_in": "r²SCAN", "starting_structure": "an ordered model of a disordered alloy, made by putting other elements into a structure from the Materials Project or the Crystallography Open Database and relaxing it with the learned potential PET-OMat"}, "ground_state": {"method": "r²SCAN", "program": "dft", "energy_above_hull_meV_per_atom": 30, "magnetic_order": "none"}, "notes_on_the_results": {"notes": ["Its phonons live so long that scattering by electrons, which is left out, may well dominate. So the conductivity may be several times too high, and fall too fast with temperature.", "The conductivity would be 40% higher without four-phonon scattering, and unchanged in the relaxation-time approximation.", "Our own correction for the longest sound waves, which phono3py's mesh samples poorly, gives 14% of the conductivity.", "A separate calculation of its harmonic spectrum, by frozen waves, found no imaginary mode at its own wavevectors."]}, "run_times": {"this_property": ["Drawing of randomly displaced supercells: 1 s on 4 vCPUs (Intel Xeon).", "r²SCAN single point, 44 runs: from 19 s (48 atoms, 36 k-points) to 1.9 min (80 atoms, 4×4×4 k-mesh) on 16 vCPUs, summing to 30 min.", "phono3py and FourPhonon, phonon Boltzmann transport with three-phonon scattering and randomly sampled four-phonon processes, after a fit of force constants to given forces (16 atoms, 343 three-phonon q-points): 37 s on 16 vCPUs (AMD EPYC).", "Together these used 8.3 vCPU-hours."]}}